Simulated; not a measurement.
{"formula": "CsAlO2", "space_group": "Fd-3m", "property": "lattice thermal conductivity", "of": {"temperature_K": 600}, "method": {"name": "the phonons' Boltzmann equation with three-phonon, four-phonon and isotope scattering, and wave-like tunnelling between branches, on forces from r²SCAN", "program": "The DFT code, phono3py 4.13 and FourPhonon 1.3, with our own scripts for the force constants", "known_error": "In our tests near 300 K, some in PBEsol, crystals that were too anharmonic for this method or had imaginary modes came out at 0.3 to 4 times the measured value."}, "notes": ["Wavevectors q are in the reciprocal axes of the conventional cell.", "The remaining notes are on the crystal's structure and ground state.", "The gap in r²SCAN is typically 20 to 30% too narrow, by our tests."], "caution": "Some of these results are doubtful; see the notes after them.", "values": {"conductivity_W_per_m_K": null}, "structure": {"origin_choice": 2, "cell": {"a": 8.126}, "sites": [["Cs", "8a", 0.125, 0.125, 0.125], ["Al", "8b", 0.375, 0.375, 0.375], ["O", "16d", 0.5, 0.5, 0.5]], "relaxed_in": "r²SCAN", "starting_structure": "a measured one from the Crystallography Open Database"}, "ground_state": {"method": "r²SCAN", "program": "dft", "energy_above_hull_meV_per_atom": 0, "magnetic_order": "none"}, "notes_on_the_results": {"notes": ["The conductivity isn't settled, since the calculation gives its phonons a mean width of 13.3% of their frequencies, which is too wide for the method, whose limit is 8%. That width may be the method's error, since the crystal has stiff bonds, with phonons up to 929 cm⁻¹, and where such bonds swing, as in a molecular ion, this method can overstate four-phonon scattering. Without four-phonon scattering, whose calculated rates are unsure once they are so high, the mean width would be 5.9%. The fitted force constants give no imaginary phonon.", "The solution itself came to 2.47 W/(m K), as a mean over directions. That and the figures below may be far off, and count as no values. In our tests, crystals that were too anharmonic mostly came out at 0.4 to 0.9 times their measured conductivities, but CuI at 4 times. The force constants were fitted to the forces in 62 randomly displaced supercells, with Born charges found by perturbation theory with r²SCAN.", "The heat capacity is 2.26 MJ/(m³ K). In displacements as large as classical thermal motion's, the cubic forces are 22% of the harmonic ones. The strongest bonds set that figure, which says little of a loosely held atom. Over all the modes, most of which carry little heat, the phonons' widths are on average 13.3% of their frequencies, and would be 5.9% without four-phonon scattering. Four-phonon collisions make 38% of the scattering of those that carry the heat.", "Half of the heat is carried by phonons below 203 cm⁻¹, and nine tenths below 440, in a spectrum that reaches 929 and whose widest gap runs from 595 to 855. Half is carried by free paths of over 1.2 nm, in modes that hold 15% of the heat capacity. Half is carried by phonons that are faster than 4.4 km/s, and half by those that live longer than 0.29 ps. These medians follow whichever modes still carry the heat, so more scattering can raise them.", "By frequency, in steps of 100 cm⁻¹ from zero, the shares of the heat are 22, 26, 28, 8, 10 and 6%. By branch, counted from the lowest at each wavevector, the first 6 carry 3, 2, 6, 2, 8 and 1%, and the other 18 together 78%.", "These are the 8 modes with the largest shares of the heat on this mesh of 1,331 wavevectors, each with its number of equivalent wavevectors, its frequency, speed and lifetime, and their joint share: branch 3 at q = (1/11, 1/11, 1/11), ×8, 40 cm⁻¹, 5.2 km/s, 4.9 ps, 2.6%; branch 3 at q = (2/11, 0, 0), ×6, 37 cm⁻¹, 4.3 km/s, 5.5 ps, 1.5%; branch 4 at q = (7/11, 3/11, 1/11), ×48, 87 cm⁻¹, 4.8 km/s, 0.52 ps, 0.9%; branch 12 at q = (5/11, 3/11, 1/11), ×48, 232 cm⁻¹, 7.0 km/s, 0.22 ps, 0.8%; branch 9 at q = (7/11, 5/11, 3/11), ×48, 136 cm⁻¹, 6.8 km/s, 0.23 ps, 0.8%; branch 9 at q = (6/11, 4/11, 2/11), ×48, 136 cm⁻¹, 6.9 km/s, 0.22 ps, 0.8%; branch 10 at q = (5/11, 3/11, 1/11), ×48, 136 cm⁻¹, 6.8 km/s, 0.22 ps, 0.7%; branch 12 at q = (7/11, 5/11, 1/11), ×48, 247 cm⁻¹, 4.8 km/s, 0.43 ps, 0.7%. The modes nearest Γ also stand for the longer waves that the mesh misses, so their shares, and those of the lowest frequencies, depend on the mesh. The four-phonon rates are sampled at random, so the lifetime and share of a mode that is scattered mostly that way can be far off.", "It would be 54% higher without four-phonon scattering, the same with one isotope of each element, and 3% lower by relaxation times, which treat every collision as resisting the flow. Tunnelling between modes gives 31% of it, or 0.76 W/(m K), which is left out of the shares of the heat above. In grains of 100 nm, whose walls scatter every phonon, it is 2.42 W/(m K), or 98% as much. That includes 0.76 W/(m K) of tunnelling, which was calculated again with the walls' scattering added to the modes' widths. Of the heat in those grains, tunnelling aside, half is carried below 206 cm⁻¹ and nine tenths below 441, and the lowest three branches carry 9%. Tunnelling isn't calculated again for the mean values without four-phonon scattering and with one isotope of each element, but is held at 0.76 W/(m K).", "By the fitted force constants, the lowest optical mode at Γ is 71 cm⁻¹, with 100% of its kinetic energy on O; and the lowest mode of the waves that double the cell, at X, is 24 cm⁻¹, moving the atoms mostly across the wavevector, with 89% of its kinetic energy on Cs. Under 40 cm⁻¹ the fit can be off by tens of cm⁻¹, and can hide a weak instability. A mode can be low because its atoms are heavy, so these shares needn't show which atom is held most loosely.", "At 600 K its phonons are strongly damped. Heat then also shifts their frequencies, which is left out, and can change the value by a third or more. The widths and the four-phonon share may be too high, and the conductivity too low, since the crystal has stiff bonds, with phonons up to 929 cm⁻¹, and where such bonds swing, as in a molecular ion, this method can overstate four-phonon scattering.", "A separate calculation of its harmonic spectrum, by frozen waves, found no imaginary mode at its own wavevectors."]}, "run_times": {"this_property": ["Drawing of randomly displaced supercells: 1 s on 4 vCPUs (Intel Xeon).", "r²SCAN single point, 64 runs: from 9 s (24 atoms, 9 k-points) to 29 s (40 atoms, 9 k-points) on 4 vCPUs (AMD EPYC), summing to 18 min.", "r²SCAN single point, 2 runs (40 atoms, 12 k-points): 10 s each on 16 vCPUs (AMD EPYC).", "r²SCAN DFPT permittivity and Born charges with their ground state (8 atoms, 4×4×4 k-mesh, further k-points of its own for the field's response): 6 s on 4 vCPUs (AMD EPYC).", "phono3py and FourPhonon, phonon Boltzmann transport with three-phonon scattering and randomly sampled four-phonon processes, after a fit of force constants to given forces (8 atoms, 1,331 three-phonon q-points): 80 s on 16 vCPUs (AMD EPYC).", "Together these used 1.7 vCPU-hours."]}}